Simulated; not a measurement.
{"formula": "KRaAmWO6", "space_group": "F-43m", "property": "magnetic ground state among collinear orders", "method": {"name": "r²SCAN", "program": "dft", "known_error": "On compounds of Ce, Yb and the actinides in our tests, it told rightly whether a magnet has a net moment or is an antiferromagnet in 29 of 41, and gave moments to 30 of 43 that have no magnetic order."}, "notes": ["The moments are spins alone, and a site's is that within a sphere whose radius is about 0.4 of its atom's shortest bond.", "The values with spin–orbit coupling rest on a further run, with no atom moved and the spins started along c. All the others leave it out.", "Nearly all the compounds of Am and Ra from which the hull is built are copies of like elements' compounds, so a missing competing phase is likelier than usual.", "A partly filled 5f shell has several states in r²SCAN, and a calculation can end in one that is up to 0.1 eV per atom above the lowest, with another gap and another ranking of the magnetic orders. In our tests against measurement, r²SCAN bound trivalent americium too weakly, by about 0.8 eV for each Am atom, and tetravalent by 0.4. So it can make americium divalent where it really isn't.", "The moments on americium are the spins alone, without the orbital moment. In trivalent americium, the usual kind, the orbital moment cancels the spin, so americium may really have no moment.", "r²SCAN puts the filled 5f levels of americium too high and the empty ones too low, so the real gap may be much wider than r²SCAN's, as it was by 1.5 to 2 eV in our tests of three dioxides."], "caution": "Some of these results are doubtful; see the notes after them.", "values": {"magnetic_order": "ferromagnetic", "kind_of_order_is_decided_in_this_method": false, "net_moment_μB_per_formula_unit": 6.0, "magnetisation_T": 0.45, "site_moments_μB": {"Am": 5.27, "W": 0.04, "O": [0.0, -0.03]}, "with_spin_orbit": {"sizes_of_spin_moments_μB": {"Am": 5.06}, "net_spin_moment_μB_per_formula_unit": 5.81}, "without_it_on_the_same_k_points": {"sizes_of_spin_moments_μB": {"Am": 5.27}, "net_spin_moment_μB_per_formula_unit": 6.0}, "list_of_orders_from_another_structure_or_filling": [{"order": "parallel spins", "energy_meV_per_magnetic_atom": 0}, {"order": "spins opposed in half of the Am–Am pairs at 6.00 Å", "energy_meV_per_magnetic_atom": 0.3}, {"order": "spins opposed in all of the Am–Am pairs at 6.00 Å", "energy_meV_per_magnetic_atom": 0.3}]}, "structure": {"cell": {"a": 8.514}, "sites": [["K", "4a", 0, 0, 0], ["Ra", "4b", 0.5, 0.5, 0.5], ["Am", "4c", 0.25, 0.25, 0.25], ["W", "4d", 0.75, 0.75, 0.75], ["O", "24g", 0.5231, 0.25, 0.25]], "relaxed_in": "r²SCAN", "starting_structure": "a guess, made by putting other elements into another crystal's structure, with its cell estimated from like compounds, by learned potentials and a fit to DFT's volumes"}, "ground_state": {"method": "r²SCAN", "program": "dft", "energy_above_hull_meV_per_atom": 19}, "notes_on_the_results": {"notes": ["By their coarse meshes of k-points, the list's energies can be several meV off.", "The runs in the list of orders had another structure, spin state or filling of the orbitals than the ground state, so their energies don't measure the coupling of its spins.", "The lowest orders that were compared lie within 1 meV per magnetic atom of each other, so in this method the crystal would order only below about 10 K, if at all, unless other pairs of spins couple more strongly.", "The magnetic order is undecided, since the lowest states are too close to rank with confidence. One of them has opposed spins and no net moment, and the values are for another.", "This is the lowest state found from ten collinear starts. The list's distances and energies, per Am, are from rougher runs with fewer k-points, on one structure close to the final one. With the two compared states relaxed and with the full k-points, the best other state lies 0.2 meV per Am higher.", "Parallel spins gain 191 meV per Am on leaving the crystal's symmetry, under which the electrons share a degenerate level's orbitals equally. That comes from filling some of those orbitals rather than others, together with the distortion, and mostly from the filling if the atoms hardly move.", "Spin–orbit coupling, which the search of orders leaves out, splits an f shell's levels by itself, so the real crystal may gain nothing by distorting.", "A distortion to a lower symmetry strains the crystal by up to 1.3% and shifts atoms by up to 0.03 Å, which is averaged out in the structure that is given. Before that averaging, Am has 6 O (2 at 2.26 and 4 at 2.36 Å)."]}}